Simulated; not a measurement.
{"material": "A free film of tetragonal (P4₂/nmc) Hf0.5Zr0.5O2 with (100) faces, 8 layers of cations thick, at +3% biaxial strain, bare", "series": ["A free film of tetragonal (P4₂/nmc) Hf0.5Zr0.5O2 with (100) faces, 8 layers of cations thick, bare. What changes is the strain.", "A free film of a compound in the phase tetragonal (P4₂/nmc) with (100) faces, 8 layers of cations thick, at +3% biaxial strain, bare. What changes is the compound.", "A free film of Hf0.5Zr0.5O2 with faces that come from the fluorite cube's {110}, 8 layers of cations thick, at +3% biaxial strain, bare. What changes is the phase and its face."], "method": "Plane-wave PAW DFT in VASP 6.6.1, with static nuclei and a 600 eV cutoff, on a neutral periodic film of Hf8Zr8O32 with 14 Å of vacuum and a dipole correction. It was cut from the crystal's r²SCAN+rVV10 structure (indexed on a cell of 3.580, 3.580 and 5.181 Å at 90.0°, 90.0° and 90.0°), with a face of 5.336 × 7.375 Å at 90.0°. Hf and Zr fill alternate planes, which cross the film. Energies are on a 2×1 k-mesh that is shifted off Γ. Levels are on a 2×2 one with Γ, which can miss a band's edge, and so are HSE06's energies, as differences from r²SCAN+rVV10's. One-shot HSE06 is HSE06's energy and levels on r²SCAN+rVV10's orbitals, without self-consistency. There is no vibrational energy, substrate or electrode. The learned potential PET-MAD, with an electrostatic term of ours, relaxed 611 arrangements of a face on 2 cuts of the crystal, with the inside held, and then 67 whole films. It also relaxed 10 starts made from the forms that like films take at another thickness or strain, in a smaller cell or in a like compound, or from its own with Hf and Zr exchanged. With steps from PET-MAD, r²SCAN+rVV10 relaxed 4 structures, and this is the lowest that keeps the phase. The others ended -0.55, -1.67 and -1.67 eV from it. One that only DFT keeps may have little or no barrier against leaving its phase. No larger cell was searched, and no other phase unless this film or a like one fell into it. Every atom was free, with no symmetry. The other functionals' values are single points on that structure and on its crystal's. By our own marks, a film keeps its phase if at most a twentieth of its middle layers' bonds break, as few are new, and as vectors they lie within 0.3 Å of the crystal's on average, and keep 40% of the differences between their lengths. A bond that moves by over 1.2 Å counts as broken.", "known_errors": ["r²SCAN+rVV10's bare surface energies, as means over Wulff shapes, against 17 measured on oxides, nearly all by calorimetry on powders: 28% off on average (our mark is 25%), and 7 are too large in size; the changes between them are 79% off (mark 50%), and 37 of 49 go the right way. This missed our marks. The measurements disagree too: monoclinic ZrO2 has 3.45 J/m² by its heat of solution (Radha et al., 2009), and 1.93 by that of adsorbing water (Drazin and Castro, 2015).", "r²SCAN+rVV10's shifts of the outer atoms, against 18 from diffraction on TiO2, Al2O3, MgO and ZnO: 64% off on average (our mark is 40%), and 12 are too large in size; 16 of 18 have the right sign. This missed our marks.", "The crystals' ionisation energies in HSE06, one-shot or self-consistent, against 9 from photoemission on oxides and GaN: 7% off on average (our mark is 10%), and 3 are too large in size; the changes between them are 71% off (mark 50%), and 24 of 27 go the right way. This missed our marks.", "A search with twice the effort, from another seed, found a lower form, by over 0.02 J/m², in 0 of 40 bare films that keep their phase. The largest gain was 0.00 J/m², or 0% of their mean surface energy.", "The records give the forms so found, but a film with no such start may have missed as much.", "In PBEsol, Quantum ESPRESSO's energies for each area differ from VASP's by 1.1% on average, in 82 of our bare films.", "On average over the 306 of our bare Hf0.5Zr0.5O2 films that had both, one-shot HSE06 differs from self-consistent HSE06 by 0.2% in the energy for each area, +0.05 eV (+0.6%) in the ionisation energy and +0.13 eV (+2.4%) in the gap."], "doubts": ["Some of these results are doubtful; see the notes after them."], "thickness_at_the_crystal's_density_nm": 1.4, "r²SCAN+rVV10_phase": "Of the 84 bonds that its middle has as cut, it has broken 0, and it has made 2 new. As vectors they lie 0.27 Å from the crystal's, and have 47% of the differences between their lengths. The coordination there is 6.6. So it keeps its phase. It is only metastable, as another film that was found lies 1.67 eV a cell (104 meV per cation) lower in r²SCAN+rVV10, at the same lattice. Of the 84 bonds that that one's middle has as cut, it has broken 12, and it has made 12 new. As vectors they lie 0.48 Å from the crystal's, and have 138% of the differences between their lengths. The coordination there is 6.0. So it has left its phase, as it was cut. Of the compound's crystals that we calculated, each turned and strained to fit, the nearest to its middle is tetragonal (P4₂/nmc), with the atoms a root-mean-square 0.26 Å off, and the next is polar orthorhombic (Pca2₁), at 0.46 Å. That is no close fit.", "energies": {"about": "The film's energy over that of its crystal under the same strain, for the area of its two faces, so it's their mean.", "surface_energy_J_per_m2": {"r²SCAN+rVV10": 1.957, "r²SCAN": 1.719, "PBEsol": 1.58, "LDA": 1.802, "one-shot HSE06": 1.581, "HSE06": 1.576, "spread_as_percent_of_the_main_value": 19}, "the_compound's_usual_phase": "monoclinic (P2₁/c)", "the_film's_energy_over_that_phase's_crystal_meV_per_cation": {"r²SCAN+rVV10": 738.1, "r²SCAN": 670.2, "PBEsol": 640.0, "LDA": 719.8, "one-shot HSE06": 643.2, "HSE06": 640.8}, "its_own_crystal's_part_of_that_meV_per_cation": {"r²SCAN+rVV10": 137.3, "r²SCAN": 142.4, "PBEsol": 155.0, "LDA": 166.7, "one-shot HSE06": 157.7, "HSE06": 156.9}}, "r²SCAN+rVV10_stress": {"about": "The film's stress beyond its crystal's, as the mean of its two faces. It's positive where a face would shrink, and x is along the cell's first axis.", "surface_stress_N_per_m": {"xx": 1.05, "yy": 0.63, "xy": -0.74}, "the_crystal's_own_GPa": {"xx": 5.04, "yy": 4.5, "xy": 0.03}}, "levels_eV": {"the_top's_vacuum_over_the_bottom's": {"r²SCAN+rVV10": 0.0, "r²SCAN": 0.0, "PBEsol": 0.0, "LDA": 0.0, "HSE06": 0.0}, "about_the_edges": "Against the vacuum beside each face. The film's own edges are its last filled and first empty levels, wherever in the film they lie. The crystal's edges are those of the bulk, placed by the mean potential at the middle layers' cations, so they leave out surface states and confinement.", "the_film's_own_edges": {"r²SCAN+rVV10": {"top": {"ionisation_energy": 6.53, "electron_affinity": 2.39}, "bottom": {"ionisation_energy": 6.53, "electron_affinity": 2.39}, "gap": 4.15}, "one-shot HSE06": {"top": {"ionisation_energy": 7.28, "electron_affinity": 1.92}, "bottom": {"ionisation_energy": 7.28, "electron_affinity": 1.92}, "gap": 5.36}, "HSE06": {"top": {"ionisation_energy": 7.23, "electron_affinity": 1.99}, "bottom": {"ionisation_energy": 7.23, "electron_affinity": 1.99}, "gap": 5.24}}, "the_crystal's_edges": {"r²SCAN+rVV10": {"top": {"ionisation_energy": 7.06, "electron_affinity": 2.23}, "bottom": {"ionisation_energy": 7.06, "electron_affinity": 2.23}, "gap": 4.83}, "one-shot HSE06": {"top": {"ionisation_energy": 7.77, "electron_affinity": 1.72}, "bottom": {"ionisation_energy": 7.77, "electron_affinity": 1.72}, "gap": 6.05}, "HSE06": {"top": {"ionisation_energy": 7.76, "electron_affinity": 1.82}, "bottom": {"ionisation_energy": 7.76, "electron_affinity": 1.82}, "gap": 5.94}}}, "r²SCAN+rVV10_structure": {"about": "Coordinations are Hoppe's effective ones, with their weighted bond lengths. An anion's charge is Bader's, with its hydrogens'. A face's anions are those down to 1.2 Å under its outer layer of cations.", "space_group_within_0.05_A": "P-1", "its_cut_leaves_two_like_faces": true, "the_crystal": {"coordination": 6.0, "bond_A": 2.126, "bader_charge_e": 2.67, "anions": ["4 O on 3 cations at 2.14 Å, -1.32 e", "4 O on 4 cations at 2.24 Å, -1.35 e"]}, "layers_of_cations_from_the_top": {"coordination": [4.8, 6.0, 6.9, 6.4, 6.4, 6.8, 6.0, 4.8], "bond_A": [2.046, 2.123, 2.169, 2.152, 2.152, 2.169, 2.122, 2.046], "bader_charge_e": [2.58, 2.64, 2.68, 2.67, 2.67, 2.68, 2.64, 2.58]}, "spacings_between_them_A": [1.561, 1.799, 1.678, 1.822, 1.679, 1.799, 1.561], "their_changes_from_the_crystal's_percent": [-10.8, 2.8, -4.1, 4.1, -4.1, 2.8, -10.8], "each_face's_anions_and_any_foreign_ones_inside": {"top": ["3 O on 2 cations at 1.98 Å, -1.24 e", "1 O on 3 cations at 2.14 Å, -1.34 e"], "bottom": ["3 O on 2 cations at 1.98 Å, -1.24 e", "1 O on 3 cations at 2.14 Å, -1.34 e"]}, "cell_A": [[5.336, 0.0, 0.0], [0.0, 7.375, 0.0], [0.0, 0.0, 27.4]], "fractional_positions": {"O": "0.9548 0.0544 0.7439; 0.1882 0.5440 0.7241; 0.6922 0.4736 0.7223; 0.4226 0.9569 0.7215; 0.2720 0.2573 0.6644; 0.8473 0.8285 0.6637; 0.7764 0.2427 0.6532; 0.3130 0.7531 0.6524; 0.6870 0.5569 0.6041; 0.2425 0.0103 0.5974; 0.1940 0.4950 0.5952; 0.7492 0.9981 0.5850; 0.8262 0.3072 0.5361; 0.2930 0.7580 0.5330; 0.3185 0.2510 0.5325; 0.7926 0.7262 0.5270; 0.7063 0.0412 0.4730; 0.1819 0.5154 0.4675; 0.2062 0.0082 0.4671; 0.6744 0.4599 0.4639; 0.7507 0.7688 0.4151; 0.3057 0.2716 0.4049; 0.2574 0.7561 0.4026; 0.8127 0.2099 0.3958; 0.1869 0.0136 0.3476; 0.7235 0.5240 0.3468; 0.6526 0.9382 0.3363; 0.2279 0.5093 0.3356; 0.0772 0.8098 0.2786; 0.8077 0.2931 0.2777; 0.3117 0.2226 0.2759; 0.5450 0.7122 0.2561", "Zr": "0.9759 0.3011 0.7172; 0.5312 0.0075 0.6548; 0.9987 0.7469 0.5950; 0.5146 0.5030 0.5352; 0.9852 0.2633 0.4648; 0.5011 0.0197 0.4050; 0.9687 0.7592 0.3452; 0.5239 0.4655 0.2828", "Hf": "0.1087 0.8167 0.7171; 0.4703 0.4979 0.6655; 0.0316 0.2414 0.5940; 0.4847 0.9997 0.5313; 0.0151 0.7662 0.4687; 0.4684 0.5250 0.4060; 0.0295 0.2687 0.3345; 0.3911 0.9499 0.2829"}}, "notes_on_the_results": {"doubts": ["Any faces with which it leaves its phase are passed over, so its faces needn't be those that it has at other thicknesses.", "No barrier towards the lower film was calculated, so this one may only rest on a shoulder on the way there."]}, "run_times": ["a crystal's r²SCAN+rVV10 relaxation in VASP, with steps from PET-MAD, 7 runs (12 to 24 atoms): 246 to 944 s each on 16 vCPUs (AMD EPYC, Intel Xeon).", "a search of the faces with the learned potential PET-MAD, 3 runs (48 atoms): 303 to 388 s each on 16 vCPUs (AMD EPYC, Intel Xeon).", "a film's r²SCAN+rVV10 relaxation in VASP, with steps from PET-MAD, 5 runs (48 atoms): 481 to 2,195 s each on 16 vCPUs (AMD EPYC, Intel Xeon).", "relaxations with the learned potential PET-MAD, 3 runs (48 atoms): 56 to 117 s each on 8 vCPUs (AMD EPYC, Intel Xeon).", "a film's single points in VASP, in r²SCAN+rVV10, r²SCAN, PBEsol and the LDA, with Bader's charges by critic2 (48 atoms): 805 s on 16 vCPUs (AMD EPYC).", "a film's one-shot HSE06 single point in VASP, after one in r²SCAN+rVV10 (48 atoms): 807 s on 16 vCPUs (Intel Xeon).", "a film's HSE06 single point in VASP, after one in r²SCAN+rVV10 (48 atoms): 5,088 s on 32 vCPUs (Intel Xeon).", "a crystal's single points in VASP, in r²SCAN+rVV10, r²SCAN, PBEsol and the LDA, with Bader's charges by critic2, 2 runs (12 atoms): 167 to 206 s each on 8 vCPUs (AMD EPYC).", "a crystal's one-shot HSE06 single point in VASP, after one in r²SCAN+rVV10, 4 runs (12 atoms): 121 to 228 s each on 8 vCPUs (AMD EPYC, Intel Xeon).", "a crystal's HSE06 single point in VASP, after one in r²SCAN+rVV10, 4 runs (12 atoms): 767 to 1,375 s each on 32 vCPUs (AMD EPYC, Intel Xeon).", "a crystal's single points in VASP, in r²SCAN+rVV10, r²SCAN, PBEsol and the LDA, with Bader's charges by critic2, 2 runs (12 atoms): 173 to 322 s each on 16 vCPUs (AMD EPYC)."]}